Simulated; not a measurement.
{"formula": "Zn2Mo3O8", "space_group": "P6_3mc", "property": "relaxed structure and ground state", "method": {"name": "r²SCAN0", "program": "dft", "in_general": "The crystal is relaxed with density functional theory in a plane-wave PAW code, using r²SCAN0, a hybrid of r²SCAN with a quarter of exact exchange, with spin. DFT starts from a learned potential's guess (PET-MAD or PET-OMat) where that lies near the starting structure, and from the starting structure too where the guess goes far. A few collinear magnetic orders are tried wherever a moment survives, and the relaxation keeps the starting symmetry unless such an order lowers it. All this is at 0 K, for perfectly ordered crystals, without zero-point energy, spin–orbit coupling, a Hubbard U or long-range dispersion forces. Here r²SCAN relaxes each crystal first and searches its magnetic orders. r²SCAN0 then relaxes it again on a coarser k-mesh, and its energy is corrected to the usual mesh by the change that r²SCAN shows between the two. In HSE06, where we tested it, that leaves an error of about 2 meV per atom in an insulator, and up to 20 in a metal. Where both functionals give a crystal no moments and a gap of over 0.15 eV, and r²SCAN shows that the coarser mesh displaces its structure, that is corrected in the same way.", "caveats": ["r²SCAN0 is meant for wide gaps. In our tests, those that it put under 5 eV were 0.8 eV too wide on average."]}, "structure": {"cell": {"a": 5.72, "c": 9.887}, "sites": [["Zn", "2b", "1/3", "2/3", 0], ["Zn", "2b", "1/3", "2/3", 0.4339], ["Mo", "6c", 0.1448, 0.8552, 0.699], ["O", "2a", 0, 0, 0.0574], ["O", "2b", "1/3", "2/3", 0.804], ["O", "6c", 0.1664, 0.8336, 0.3147], ["O", "6c", 0.4882, 0.5118, 0.5845]], "relaxed_in": "r²SCAN0", "starting_structure": "a measured one from the Crystallography Open Database", "before_relaxation": {"space_group": "P6_3mc", "cell": {"a": 5.784, "c": 9.9}, "sites": [["Zn", "2b", "1/3", "2/3", 0], ["Zn", "2b", "1/3", "2/3", 0.4353], ["Mo", "6c", 0.146, 0.854, 0.6986], ["O", "2a", 0, 0, 0.0567], ["O", "2b", "1/3", "2/3", 0.8034], ["O", "6c", 0.1672, 0.8328, 0.3152], ["O", "6c", 0.4884, 0.5116, 0.5823]]}}, "values": {"volume_Å3_per_atom": 10.77, "density_g_per_cm3": 6.48, "formation_energy_eV_per_atom": -1.99, "band_gap_eV": 3.96, "least_direct_gap_eV": 3.96, "magnetic_order": "none"}, "measured": ["Measured at an unlisted temperature: a = 5.784 Å and c = 9.900 Å (Abe et al., Journal of Solid State Chemistry, 2009; COD 1563740). The relaxed volume is 2.3% smaller. In the measured cell, the relaxed fractional coordinates put every atom within 0.02 Å of its measured place."], "notes_on_the_results": {"notes": ["Relaxed Zn₂Mo₃O₈: space group P6_3mc, 26 atoms in the primitive cell, 10.77 Å³ per atom, 6.48 g/cm³", "Neighbours: Zn1 has 4 O (1 at 1.94 and 3 at 1.96 Å) [ZnO₄ tetrahedron, angles 103 to 115°]. Zn2 has 6 O (3 at 2.03 and 3 at 2.14 Å) [ZnO₆ octahedron, angles 77 to 96°]. Mo has 6 O at 1.93 to 2.14 Å and 2 Mo at 2.48 Å [MoO₆ octahedron, uneven bonds, angles 78 to 101°]. O1 has 3 Mo at 2.00 Å. O2 has 1 Zn at 1.94 Å and 3 Mo at 2.14 Å. O3 has 2 Mo at 1.93 Å and 1 Zn at 2.03 Å. O4 has 2 Zn at 1.96 and 2.14 Å and 2 Mo at 2.06 Å. The shortest Zn–Mo distance is 3.22 Å and Zn–Zn 3.37 Å.", "Formation energy: −1.990 eV per atom, from hcp Zn (space group P6_3/mmc), bcc Mo (space group Im-3m) and O₂ molecules.", "Magnetism: no moments.", "r²SCAN had relaxed the crystal to 10.98 Å³ per atom.", "Band gap (r²SCAN0): 3.96 eV, direct, at M. On this structure r²SCAN's gap is 2.00 eV, and direct. r²SCAN0 is meant for wide gaps. In our tests, those that it put under 5 eV were 0.8 eV too wide on average."]}, "run_times": {"this_calculation": ["The learned potential PET-MAD, first guess at the structure, which DFT may not use (26 atoms): 13 s on 4 vCPUs (AMD EPYC).", "r²SCAN single point, 4 runs (26 atoms): from 14 s (32 k-points) to 41 s (196 k-points) on 4 vCPUs, summing to 2.1 min.", "r²SCAN relaxation (26 atoms, 48 k-points, 6 steps): 7 s on 16 vCPUs (AMD EPYC).", "r²SCAN0 relaxation (26 atoms, 32 k-points, 7 steps): 2.7 min on 16 vCPUs (Intel Xeon).", "r²SCAN single point with band energies (26 atoms, 48 k-points, bands at 50 k-points): 17 s on 16 vCPUs (Intel Xeon).", "r²SCAN single point with band energies (26 atoms, 48 k-points, bands at 24 k-points): 22 s on 4 vCPUs (AMD EPYC).", "r²SCAN0 single point with band energies (26 atoms, 48 k-points, bands at 2 k-points): 53 s on 16 vCPUs (AMD EPYC).", "Together these used 74 vCPU-minutes."]}}